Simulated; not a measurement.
{"formula": "Ca2MgScS4", "space_group": "P2/m", "property": "orbital make-up of the electronic states", "method": {"name": "r²SCAN, with Löwdin's projections of the states", "program": "our DFT code", "known_error": "In our tests on 61 crystals, our DFT code and VASP agreed within 0.05 eV on a centre and 1 point on a share nine times in ten, but another choice of orbitals often changes a share by 10 to 60% of itself, and typically moves a centre by 0.1 eV, or by 0.3 for an early metal's d and 0.7 for a metal's p."}, "notes": ["Our DFT code projects the states on free atoms' orbitals, made orthogonal by Löwdin's method, and our own script averages over energy, so counts and shares are approximate.", "A shell's centre is the mean energy of the middle 80% of its filled states, over all its element's atoms, and its marks are the means around their 10% and 90% points. Its count includes its share of the bonds, so a formally empty shell has one too.", "Energies are from the Fermi level, and states are counted down to −17 eV. A shell may have gaps between its marks, so its centre is a mean and needn't be a level. Weight in a distant band can pull a mark far out, and the centre too.", "Densities of states are of both spins, and are converged to about 5%, except beside narrow peaks and in dips. Those at the Fermi level are averaged over about 0.1 eV, so beside a steep edge they take in its tail.", "The rest of the states lies in shells that aren't named, such as most elements' outer s, or in no orbital, as between the atoms. Most metals' empty p shells aren't projected on, so their neighbours' counts and shares take in part of that weight.", "The empty d shell of Ca is projected on for the shares, and not for the counts.", "The d shells of Ca and Sc are wide enough to take in part of the neighbours' states, so their weight in the filled states and at the Fermi level can be too high."], "values": {"filled_shells": {"Sc 3d": {"electrons_per_atom": 1.8, "centre_eV": null, "lower_mark_eV": null, "upper_mark_eV": -0.1}, "S 3p": {"electrons_per_atom": 5.3, "centre_eV": -4.97, "lower_mark_eV": -6.4, "upper_mark_eV": -3.9}}, "states_at_the_fermi_level_per_eV_per_atom": 0.29, "mean_states_per_eV_per_atom_in_ranges_from_the_fermi_level": {"−1.5 to 0 eV": 0.083, "−0.3 to 0 eV": 0.23, "0 to 0.3 eV": 0.37, "0 to 1.5 eV": 0.46}, "shares_at_the_fermi_level_percent": {"Sc 3d": 61, "Ca 3d": 24, "S 3p": 6, "the rest": 9}, "states_at_the_fermi_level_per_eV_per_atom_of_its_element": {"Ca 3d": 0.28, "Sc 3d": 1.41, "S 3p": 0.033}}, "structure": {"cell": {"a": 6.668, "b": 3.822, "c": 6.687, "beta": 109.42}, "sites": [["Ca", "1a", 0, 0, 0], ["Ca", "1e", 0.5, 0.5, 0], ["Mg", "1f", 0, 0.5, 0.5], ["Sc", "1g", 0.5, 0, 0.5], ["S", "2m", 0.242, 0, 0.7271], ["S", "2n", 0.2564, 0.5, 0.2697]], "relaxed_in": "r²SCAN", "starting_structure": "a calculated one from the Alexandria database"}, "ground_state": {"method": "r²SCAN", "program": "our DFT code", "energy_above_hull_meV_per_atom": 59, "magnetic_order": "none"}, "notes_on_the_results": {"notes": ["Part of Sc 3d lies far down, among the s bands, which pull its lower mark down to −10.1 eV, and can pull its centre too, which comes out at −3.75 eV, so neither is given as a value.", "Within 1.5 eV of the Fermi level the density of states, per eV and atom and averaged over about 0.1 eV, is highest (0.76) at the upper end of that range. Unaveraged, it is under 0.002, as in a gap or a very light band, from about −3.18 to −0.88 eV."]}, "run_times": {"this_property": ["Our DFT code, r²SCAN single point with density of states, 2 runs (8 atoms, 324 k-points, 2,057-point k-mesh for the density of states): 22 to 23 s each on 16 vCPUs (AMD EPYC).", "Of these, the runs added for the analysis of the shells (methods run: r²SCAN) used 6.1 vCPU-minutes.", "Of these, the runs added for the analysis of the Fermi level (methods run: r²SCAN) used 5.9 vCPU-minutes.", "A calculation may also rest on runs that weren't added for it."]}}